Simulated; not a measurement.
{"formula": "SrSi2", "space_group": "P4_332", "property": "shifts of the vibrations at Γ with pressure", "method": {"name": "harmonic modes at Γ, from force constants by perturbation theory in r²SCAN, in cells with 2% less and more volume, with the shape and atoms relaxed", "program": "The DFT code, with our own scripts for the modes and their slopes", "known_error": "In our only test on a metal, Sb, the slope was nearly twice the measured one, while in 14 insulators without moments, half of 62 measured slopes, all under 10 cm⁻¹ per GPa, were met within 0.4."}, "notes": ["A Grüneisen parameter is −d ln ν/d ln V, and a slope is that times the frequency over the bulk modulus, both at zero pressure and 0 K.", "In our tests, two codes' Grüneisen parameters differed by up to 0.15 for lines above 170 cm⁻¹, and mostly by up to 0.4 for those from 90 to 150, and none under 90 was compared. For a line near 90 cm⁻¹ that pressure softens fast, they were −5.9 and −4.4.", "In our tests on 20 non-magnetic metals in r²SCAN, 1.5 times the k-points along each axis changed the highest line's Grüneisen parameter by 3% or less in 18, and by 10 and 14% in the other two.", "The k-points can move a metal's low modes far: in our tests a denser mesh raised one by half in one metal, and made a large imaginary one real in another."], "caution": "Some of these results are doubtful; see the notes after them.", "structure": {"cell": {"a": 6.544}, "sites": [["Sr", "4a", 0.125, 0.125, 0.125], ["Si", "8c", 0.4218, 0.4218, 0.4218]], "relaxed_in": "r²SCAN", "starting_structure": "a measured one from the Crystallography Open Database"}, "values": {"highest_mode_slope_cm-1_per_GPa": 11.2, "highest_mode_gruneisen_parameter": 1.74, "least_gruneisen_parameter_of_modes_from_50_cm-1": 0.62, "modes": [{"frequency_cm-1": 64, "symmetry": "A2", "allowed_in": "neither Raman nor infrared", "gruneisen_parameter": 2.0, "slope_cm-1_per_GPa": 2.0, "kinetic_energy_and_motion": "Sr 99%"}, {"frequency_cm-1": 98, "symmetry": "T1", "allowed_in": "infrared", "gruneisen_parameter": 1.1, "slope_cm-1_per_GPa": 1.8, "kinetic_energy_and_motion": "Sr 86%"}, {"frequency_cm-1": 101, "symmetry": "E", "allowed_in": "Raman", "gruneisen_parameter": 1.7, "slope_cm-1_per_GPa": 2.6, "kinetic_energy_and_motion": "Sr 91%"}, {"frequency_cm-1": 123, "symmetry": "T2", "allowed_in": "Raman", "gruneisen_parameter": 1.4, "slope_cm-1_per_GPa": 2.6, "kinetic_energy_and_motion": "Sr 96%"}, {"frequency_cm-1": 135, "symmetry": "T1", "allowed_in": "infrared", "gruneisen_parameter": 1.9, "slope_cm-1_per_GPa": 4.1, "kinetic_energy_and_motion": "Si 51%, Sr 49%"}, {"frequency_cm-1": 171, "symmetry": "E", "allowed_in": "Raman", "gruneisen_parameter": 0.64, "slope_cm-1_per_GPa": 1.7, "kinetic_energy_and_motion": "Si 91%"}, {"frequency_cm-1": 179, "symmetry": "A2", "allowed_in": "neither Raman nor infrared", "gruneisen_parameter": 0.62, "slope_cm-1_per_GPa": 1.7, "kinetic_energy_and_motion": "Si 99%"}, {"frequency_cm-1": 204, "symmetry": "A1", "allowed_in": "Raman", "gruneisen_parameter": 1.15, "slope_cm-1_per_GPa": 3.7, "kinetic_energy_and_motion": "Si 100%"}, {"frequency_cm-1": 209, "symmetry": "T1", "allowed_in": "infrared", "gruneisen_parameter": 0.67, "slope_cm-1_per_GPa": 2.2, "kinetic_energy_and_motion": "Si 96%"}, {"frequency_cm-1": 231, "symmetry": "T2", "allowed_in": "Raman", "gruneisen_parameter": 0.82, "slope_cm-1_per_GPa": 3.0, "kinetic_energy_and_motion": "Si 96%"}, {"frequency_cm-1": 274, "symmetry": "T1", "allowed_in": "infrared", "gruneisen_parameter": 1.74, "slope_cm-1_per_GPa": 7.5, "kinetic_energy_and_motion": "Si 99%; stretches Si–Si"}, {"frequency_cm-1": 371, "symmetry": "T2", "allowed_in": "Raman", "gruneisen_parameter": 1.51, "slope_cm-1_per_GPa": 8.8, "kinetic_energy_and_motion": "Si 100%; stretches Si–Si"}, {"frequency_cm-1": 401, "symmetry": "E", "allowed_in": "Raman", "gruneisen_parameter": 1.81, "slope_cm-1_per_GPa": 11.5, "kinetic_energy_and_motion": "Si 100%; stretches Si–Si"}, {"frequency_cm-1": 408, "symmetry": "T2", "allowed_in": "Raman", "gruneisen_parameter": 1.74, "slope_cm-1_per_GPa": 11.2, "kinetic_energy_and_motion": "Si 100%; stretches Si–Si"}], "bulk_modulus_GPa": 63}, "measured": ["Measured: bulk modulus 50.3 GPa (SrSi2 type)."], "ground_state": {"method": "r²SCAN", "program": "dft", "energy_above_hull_meV_per_atom": 0, "magnetic_order": "none"}, "notes_on_the_results": {"notes": ["If it's really a metal, free electrons largely hide the infrared lines.", "A separate calculation of its harmonic spectrum, by frozen waves, found no imaginary mode at its own wavevectors.", "The remaining notes are on the crystal's structure and ground state.", "The ground state's bands, in r²SCAN, touch or overlap only slightly, and that functional can close a real gap."]}, "run_times": {"this_property": ["r²SCAN relaxation in a fixed cell, 3 runs (12 atoms, 500 k-points): from 7 s (1 step) to 10 s (2 steps) on 16 vCPUs (AMD EPYC), summing to 25 s.", "r²SCAN DFPT Γ-point phonons with their ground state, 3 runs (12 atoms, 500 k-points): 2.8 to 3.6 min each on 16 vCPUs (AMD EPYC), summing to 9.1 min.", "Together these used 2.5 vCPU-hours."]}}